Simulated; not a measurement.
{"formula": "K3Cu2PdF9", "space_group": "P4/mmm", "property": "magnetic ground state among collinear orders", "method": {"name": "r²SCAN", "program": "dft", "known_error": "On insulators without a U in our tests, it told rightly whether a magnet has a net moment or is an antiferromagnet in 124 of 135, missed measured ordered moments by 0.4 μB on average, and gave an order to 9 of 22 that really have none. Its competing phases and elements may have used any of our builds. Put on one zero, their energies agreed within 0.13 meV per atom in nine of ten, but about one magnetic run in fifty ended in another state."}, "notes": ["The moments are spins alone, and a site's is that within a sphere whose radius is about 0.4 of its atom's shortest bond."], "caution": "Some of these results are doubtful; see the notes after them.", "values": {"magnetic_order": "antiferromagnetic", "kind_of_order_is_decided_in_this_method": true, "net_moment_μB_per_formula_unit": 0.0, "site_moments_μB": {"Cu": [0.7, -0.7], "Pd": [1.18, -1.18]}, "list_of_orders": [{"order": "the ground state's order (spins opposed in all of the Cu–Cu pairs at 3.80 Å, all of the Cu–Pd pairs at 4.03 Å and all of the Cu–Cu pairs at 4.19 Å)", "energy_meV_per_magnetic_atom": -142}, {"order": "spins opposed in none of the Cu–Cu pairs at 3.80 Å, all of the Cu–Pd pairs at 4.03 Å and all of the Cu–Cu pairs at 4.19 Å", "energy_meV_per_magnetic_atom": -120}, {"order": "spins opposed in all of the Cu–Cu pairs at 3.80 Å, none of the Cu–Pd pairs at 4.03 Å and all of the Cu–Cu pairs at 4.19 Å", "energy_meV_per_magnetic_atom": -66}, {"order": "Cu opposed to Pd (spins opposed in none of the Cu–Cu pairs at 3.80 Å, all of the Cu–Pd pairs at 4.03 Å and none of the Cu–Cu pairs at 4.19 Å)", "energy_meV_per_magnetic_atom": -58}, {"order": "parallel spins (0.5 μB on Pd)", "energy_meV_per_magnetic_atom": 0}]}, "structure": {"cell": {"a": 4.187, "c": 11.867}, "sites": [["K", "1a", 0, 0, 0], ["K", "2g", 0, 0, 0.3188], ["Cu", "2h", 0.5, 0.5, 0.1602], ["Pd", "1d", 0.5, 0.5, 0.5], ["F", "1c", 0.5, 0.5, 0], ["F", "2e", 0, 0.5, 0.5], ["F", "2h", 0.5, 0.5, 0.3189], ["F", "4i", 0, 0.5, 0.1614]], "relaxed_in": "r²SCAN", "starting_structure": "a calculated one, made by putting other elements into a structure from the Materials Project or the Crystallography Open Database and relaxing it with the learned potential PET-OMat"}, "ground_state": {"method": "r²SCAN", "program": "dft", "energy_above_hull_meV_per_atom": 26}, "notes_on_the_results": {"notes": ["By their coarse meshes of k-points, the list's energies can be several meV off.", "Spins are opposed in all of the Cu–Cu pairs at 3.80 Å and in all of the Cu–Pd pairs at 4.03 Å. The spins form alternating (111) layers, 1.0 Å apart. The pairs that F bridges at over 140° are Cu–F–Cu at 3.80 Å (180°) and 4.19 Å (179°), all opposed; Cu–F–Pd at 4.03 Å (180°), all opposed; and Pd–F–Pd at 4.19 Å (180°), all opposed.", "This is the lowest state found from 21 collinear starts. The list's distances and energies, per Cu or Pd atom, are from rougher runs with fewer k-points, on one structure close to the final one. With the two compared states relaxed and with the full k-points, this state lies 75 meV per Cu or Pd atom below the state that parallel spins led to. Some spins of a parallel start turned over by themselves, so there is no relaxed parallel state to compare with. The list leaves out further states, from −22 up.", "Without a U, the gap in r²SCAN of a compound with moments on an open d shell can be several times too narrow."]}}